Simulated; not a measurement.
{"formula": "NdMnGe", "space_group": "P4/nmm", "property": "electric field gradients and quadrupole couplings", "method": {"name": "r²SCAN", "program": "our DFT code", "known_error": "In our tests on 74 crystals, none a known magnet or with a U, 83 quadrupole couplings lay typically 10% from the measured ones, but small ones can be far off, and in four salts with nearly degenerate d orbitals Fe's Mössbauer splittings were mostly 1.6 to 3 times too large."}, "notes": ["The gradients are for atoms at rest. Vzz is the tensor's principal value of largest size. A coupling is the size of eQVzz/h, for the isotope's tabulated quadrupole moment Q (Stone, IAEA, INDC(NDS)-0833, 2021).", "The gradients are those of the magnetic state, whose order, uneven filling of the orbitals or slight distortion can give a site a gradient or an asymmetry that the structure's symmetry forbids. Where it makes a site's atoms differ, the largest is given. An NQR line leaves out the hyperfine field of that order, which would split it.", "In our tests on five metals of lanthanides with 4f in the core, each relaxed in both codes, our DFT code's and VASP's gradients at atoms other than the lanthanide and Pt differed by up to a quarter, and small ones and their asymmetries by more.", "Any hyperfine field from the 4f moments of Nd is left out.", "The remaining notes are on the crystal's structure and ground state.", "Nd is calculated as trivalent, with its 4f electrons held in the core, so their moment and levels are left out. Its PAW file is pslibrary's, regenerated with an added f projector that was set by agreement with VASP.", "r²SCAN can give a metal moments that are too large, or that the real one lacks, and can choose the wrong order.", "r²SCAN's large moments on Mn made several metals' volumes over 5% too large in our tests."], "caution": "Some of these results are doubtful; see the notes after them.", "structure": {"origin_choice": 2, "cell": {"a": 4.176, "c": 7.454}, "sites": [["Nd", "2c", 0.25, 0.25, 0.3492], ["Mn", "2a", 0.75, 0.25, 0], ["Ge", "2c", 0.25, 0.25, 0.784]], "relaxed_in": "r²SCAN", "starting_structure": "a calculated one from the Materials Project"}, "values": {"sites": {"Nd": {"Vzz_1e21_V_per_m2": null}, "Mn": {"Vzz_1e21_V_per_m2": 0.1, "asymmetry": 0.0, "Vzz_axis": "along c", "isotope": "55Mn", "quadrupole_coupling_size_MHz": 0.762, "highest_NQR_line_MHz": 0.229}, "Ge": {"Vzz_1e21_V_per_m2": 1.91, "asymmetry": 0.0, "isotope": "73Ge", "quadrupole_coupling_size_MHz": 9.07, "highest_NQR_line_MHz": 1.51}}}, "ground_state": {"method": "r²SCAN", "program": "our DFT code", "energy_above_hull_meV_per_atom": 0, "magnetic_order_without_4f_moments": "antiferromagnetic"}, "notes_on_the_results": {"notes": ["In 10²¹ V/m², Vzz comes out as +3.84 (asymmetry 0.00) at Nd. That isn't given as a value, since the 4f electrons are frozen as a round shell, which leaves out their own gradient.", "By Löwdin's projections, Mn's d orbitals hold 5.50 electrons, and dxy + dx²−y² − (dxz + dyz)/2 − dz² is −0.01, with z along the axis of Vzz. These counts move charge from anions to cations, so they compare only between sites with like neighbours, and to about 0.03 electron. A positive imbalance makes Vzz more positive, but uneven p orbitals, which aren't counted, often outweigh it.", "At Ge, a coarser mesh of k-points may change the gradient by up to a quarter, or by 0.04 × 10²¹ V/m² where it is small."]}, "run_times": {"this_property": ["Our DFT code, r²SCAN single point with electric field gradients, 2 runs (6 atoms, spin-polarised): 30 s (1,440 k-points) and 52 s (3,072 k-points) on 16 vCPUs (AMD EPYC).", "Our DFT code, r²SCAN single point (6 atoms, 648 k-points, spin-polarised): 53 s on 4 vCPUs (AMD EPYC).", "Together these used 25 vCPU-minutes."]}}